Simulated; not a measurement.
{"property": "core-level binding energies and their shifts (XPS)", "molecule": "HNsBu2", "molecule_name": "di-sec-butylamine", "structure_from": "One conformer of a single free molecule, which r²SCAN+rVV10 in our DFT code relaxed from the learned potential OrbMol's. Some such vapours are largely dimers, and some of these compounds may never have been made.", "series": ["Core levels of the secondary amines, as free molecules, changing the alkyl groups"], "definition": "A binding energy is the energy that takes one electron out of that atom's core shell, with the other electrons relaxed and the nuclei held, as in the main line of an X-ray photoelectron spectrum (XPS). It counts from the vacuum level. A shift is this line less the other, so that a positive one is a higher binding energy. Its initial-state part is the change in the depth of the shell's Kohn–Sham level without a hole, and its final-state part is the rest, which is negative where the hole is better screened. Satellites, multiplets and vibrations are left out.", "method": "Plane-wave PAW DFT in VASP 6.6.1, in r²SCAN, HSE06, RPBE and PBEsol, all on that one structure, with a cutoff of 450 eV, real-space projectors, Gaussian smearing of 0.05 eV and a cube 18 Å wide, with the Coulomb kernel cut off. The PAW files are C, N_GW and H. Each energy is the difference of two self-consistent total energies, with and without the hole (ΔSCF). The hole is spherical and has no spin, and the rest of the core is frozen. The runs have no spin. The electron leaves the molecule. With a hole the bands' fillings are held, with few or no empty bands, so VASP's warnings of too few bands and of their order are expected. The energy is minimised until a step gains under 3 meV, or for at most 40 steps (twice, if those still gain over 30), in PBEsol from the ground state's orbitals, and then in each other functional from the last one's. That aims at the state which grows out of the ground state, though where the hole pulls an empty level down, electrons can drift into it. Charges are Bader's, from critic2, and count the hole's own. They're only a rough guide to a shift, since a hole makes its atom's basin swell, and the border between two atoms of one element moves easily.", "scale": "The calculation gives only differences, so each functional is made to match one measured line of each element, which no shift depends on: C 1s at 290.84 eV in CH4 gas (as given by Wang and Chong, 2025); N 1s at 405.52 eV in NH3 gas (as given by Jana and Herbert, 2023).", "known_errors": "Our lab check was on free molecules. r²SCAN missed 90 measured shifts between two gases or two atoms of one by 0.14 eV on average, or 7% of their mean size (HSE06 by 0.16 eV, RPBE by 0.21 eV and PBEsol by 0.17 eV), and by 0.8 at most, and had the right sign in 86 of the 86 of 0.2 eV or more. That met our own marks. On the molecules by which we chose the PAW files, r²SCAN's shifts differed on average from those of all-electron PySCF, whose whole core relaxes, by 0.05 eV for C (1%; 10 molecules; 0.03 eV in the final-state part alone) and 0.04 eV for N (1%; 8 molecules; 0.02 eV in the final-state part alone). A line also depends on its structure: bonds 0.02 Å shorter moved one molecule's Hf 4f by 0.22 eV.", "lines": [{"line": "C 1s", "atom": "C1", "which_is": "C bonded to 3 H and C", "atoms_like_it_with_itself": 1, "bond_lengths_ang": {"H": [1.09, 1.09, 1.09], "C": [1.52]}, "binding_energy_eV": {"r²SCAN": 290.11, "HSE06": 290.12, "RPBE": 290.07, "PBEsol": 290.13}, "shifts": [{"from": "free CH4's C bonded to 4 H", "eV": {"r²SCAN": -0.73, "HSE06": -0.72, "RPBE": -0.77, "PBEsol": -0.71}, "initial-state_part_in_r²SCAN_eV": -0.08, "final-state_part_in_r²SCAN_eV": -0.65}], "in_r²SCAN": {"bader_charge_without_and_with_the_hole_e": [-0.07, -1.11]}}, {"line": "C 1s", "atom": "C2", "which_is": "C bonded to 3 H and C", "atoms_like_it_with_itself": 1, "bond_lengths_ang": {"H": [1.09, 1.09, 1.09], "C": [1.52]}, "binding_energy_eV": {"r²SCAN": 290.52, "HSE06": 290.53, "RPBE": 290.48, "PBEsol": 290.55}, "shifts": [{"from": "free CH4's C bonded to 4 H", "eV": {"r²SCAN": -0.32, "HSE06": -0.31, "RPBE": -0.36, "PBEsol": -0.29}, "initial-state_part_in_r²SCAN_eV": 0.34, "final-state_part_in_r²SCAN_eV": -0.66}], "in_r²SCAN": {"bader_charge_without_and_with_the_hole_e": [0.02, -1.1]}}, {"line": "C 1s", "atom": "C3", "which_is": "C bonded to 2 H and 2 C", "atoms_like_it_with_itself": 2, "bond_lengths_ang": {"H": [1.09, 1.1], "C": [1.52, 1.53]}, "binding_energy_eV": {"r²SCAN": 290.2, "HSE06": 290.22, "RPBE": 290.16, "PBEsol": 290.27}, "shifts": [{"from": "free CH4's C bonded to 4 H", "eV": {"r²SCAN": -0.64, "HSE06": -0.62, "RPBE": -0.68, "PBEsol": -0.57}, "initial-state_part_in_r²SCAN_eV": 0.27, "final-state_part_in_r²SCAN_eV": -0.91}], "in_r²SCAN": {"bader_charge_without_and_with_the_hole_e": [0.06, -1.08], "range_of_the_like_atoms'_initial-state_shifts_from_this_one_eV": [0.0, 0.17]}}, {"line": "C 1s", "atom": "C4", "which_is": "C bonded to H, N and 2 C", "atoms_like_it_with_itself": 2, "bond_lengths_ang": {"H": [1.1], "N": [1.47], "C": [1.53, 1.53]}, "binding_energy_eV": {"r²SCAN": 290.98, "HSE06": 291.03, "RPBE": 290.91, "PBEsol": 291.06}, "shifts": [{"from": "free CH4's C bonded to 4 H", "eV": {"r²SCAN": 0.14, "HSE06": 0.19, "RPBE": 0.07, "PBEsol": 0.23}, "initial-state_part_in_r²SCAN_eV": 1.23, "final-state_part_in_r²SCAN_eV": -1.09}], "in_r²SCAN": {"bader_charge_without_and_with_the_hole_e": [0.39, -0.72]}}, {"line": "C 1s", "atom": "C5", "which_is": "C bonded to 3 H and C", "atoms_like_it_with_itself": 2, "bond_lengths_ang": {"H": [1.09, 1.09, 1.09], "C": [1.52]}, "binding_energy_eV": {"r²SCAN": 290.1, "HSE06": 290.12, "RPBE": 290.06, "PBEsol": 290.13}, "shifts": [{"from": "free CH4's C bonded to 4 H", "eV": {"r²SCAN": -0.74, "HSE06": -0.72, "RPBE": -0.78, "PBEsol": -0.71}, "initial-state_part_in_r²SCAN_eV": 0.03, "final-state_part_in_r²SCAN_eV": -0.77}], "in_r²SCAN": {"bader_charge_without_and_with_the_hole_e": [0.06, -1.08], "range_of_the_like_atoms'_initial-state_shifts_from_this_one_eV": [0.0, 0.15]}}, {"line": "N 1s", "atom": "N6", "which_is": "N bonded to H and 2 C", "atoms_like_it_with_itself": 1, "bond_lengths_ang": {"H": [1.01], "C": [1.46, 1.47]}, "binding_energy_eV": {"r²SCAN": 403.98, "HSE06": 404.0, "RPBE": 403.92, "PBEsol": 404.09}, "shifts": [{"from": "free NH3's N bonded to 3 H", "eV": {"r²SCAN": -1.54, "HSE06": -1.52, "RPBE": -1.6, "PBEsol": -1.43}, "initial-state_part_in_r²SCAN_eV": -0.05, "final-state_part_in_r²SCAN_eV": -1.49}], "in_r²SCAN": {"bader_charge_without_and_with_the_hole_e": [-1.13, -1.17]}}], "agreement_of_the_functionals": {"shifts_whose_sign_they_agree_on": 5, "shifts_whose_sign_they_disagree_on": 0, "other_shifts_within_0.1_eV_of_zero_in_one_or_more": 1, "their_mean_span": "0.11 eV, or 16% of the shifts' mean size"}, "structure": {"about": "In Å. The atoms with lines are numbered.", "atoms": ["C1 0.00 0.00 0.00", "C2 5.43 1.43 -2.23", "C3 0.32 1.27 -0.77", "C4 1.68 1.87 -0.41", "C5 3.97 0.36 1.21", "N6 2.74 0.95 -0.82", "C 1.84 3.26 -1.02", "C 4.02 1.11 -0.12", "C 5.15 0.59 -0.99", "H -0.06 0.20 1.07", "H 0.78 -0.74 -0.16", "H -0.96 -0.43 -0.31", "H -0.46 2.03 -0.58", "H 0.30 1.08 -1.85", "H 1.73 1.96 0.68", "H 1.72 3.21 -2.11", "H 1.09 3.96 -0.64", "H 2.83 3.68 -0.81", "H 2.88 1.05 -1.81", "H 4.22 2.17 0.09", "H 4.88 0.53 1.79", "H 3.12 0.68 1.82", "H 3.86 -0.71 1.03", "H 4.92 -0.45 -1.27", "H 6.06 0.55 -0.38", "H 6.29 1.04 -2.78", "H 5.65 2.46 -1.96", "H 4.59 1.44 -2.92"]}, "run_times": ["the ground state of a molecule in VASP, in PBEsol and then RPBE and then r²SCAN and then HSE06 (28 atoms): 236 s on 16 vCPUs (Intel Xeon).", "a core hole of a molecule in VASP, in PBEsol and then RPBE and then r²SCAN and then HSE06, 6 runs (28 atoms): 224 to 391 s each on 16 vCPUs (AMD EPYC, Intel Xeon)."]}